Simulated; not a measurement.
{"reaction": "MoO2F2 + H2 → MoO2HF + HF", "what": "Exchange of F in difluorodioxomolybdenum with H2, in the gas", "about": "Each species is calculated as one uncharged molecule in vacuum, in its lowest form found, whatever its form in a real solid, liquid or vapour. Molecules are chosen to fill series, and some have never been made.", "series": ["Exchange of X in MoO2X2 with H2, in the gas", "Exchange of F in MoO2F2 with a co-reactant, in the gas"], "method": {"program": "The DFT code, in Gaussian basis sets, with all electrons and scalar relativity (X2C).", "structures": "Shapes, conformers and spins were searched with the learned potential OrbMol-v2. The lowest few of each spin were then relaxed in PBE0-D3(BJ), which also gave the harmonic vibrations. That used x2c-TZVPPall on C and H, and the energies' basis on other atoms.", "energies": "Single points on those structures, each with a search for lower electronic states, in x2c-TZVPPall (quadruple zeta from K on) with added diffuse functions, and with no counterpoise correction. Open shells are unrestricted, and so is a singlet where that lowers it. Each species has the spin that is lowest in ωB97M-V, which is the main method. ωB97M(2) is a double hybrid.", "CCSD(T)": "On restricted Hartree–Fock orbitals, in x2c-TZVPPall, plus MP2's change on going to x2c-QZVPPall with added diffuse functions. Hf to Hg instead have cc-pwCVTZ-PP and cc-pwCVQZ-PP, with core potentials. The valence is correlated, with any shells just under it, and the rest is frozen. It isn't extrapolated to a complete basis.", "thermal_terms": "An ideal gas at 1 bar, of rigid rotors with PBE0-D3(BJ)'s unscaled harmonic vibrations. The entropy of modes under about 100 cm⁻¹ is damped by Grimme's formula. Only one conformer counts, so entropies and free energies of floppy molecules are rough. All the methods share these terms, and the spin–orbit shift.", "charges_and_bond_orders": "Intrinsic charges and spin populations come from the DFT code's own form of intrinsic atomic orbitals, and bond orders are Wiberg–Mayer indices in similar orbitals.", "spin_orbit_coupling": "Its shift is that of self-consistent two-component PBE0, in a triple-zeta basis with spin–orbit core potentials on heavy atoms. A light degenerate radical has its first-order lowering instead, and a free F, Cl or Br atom has its hydride's shift plus that lowering (an atom's from the DFT code's built-in PBE atom)."}, "check_against_measurements": "This reaction counts as unchecked, as the check had too few cases like it. On 30 measured exchange enthalpies (nearly all the mean, per ligand, of replacing all of a centre's halides, methyls or hydrides with HF or water), ωB97M-V is off by a mean of 5 kJ/mol (11%), and passes the marks that were set beforehand.", "check_of_the_search": "Of 139 random reactions that were searched again, with 2.5 times the effort and other random starts, 0 of 263 species and 2 of 32 saddles came out over 4 kJ/mol lower. The largest fall in a barrier was 41 kJ/mol (13%). The reaction enthalpies moved by a mean of 0.1 kJ/mol (0.04%). That leaves out 1 whose repeat hadn't ended.", "products_less_reactants": {"enthalpy_at_298_K_kJ_per_mol": {"ωB97M-V": 113.9, "PBE0-D3(BJ)": 113.4, "r²SCAN-D4": 136.3, "ωB97M(2)": 116.3, "CCSD(T)": 105.7}, "agreement": "The 5 values agree on its sign. They span 31 kJ/mol, or 27% of ωB97M-V's.", "its_parts_kJ_per_mol": {"ωB97M-V electronic energy": 105.7, "spin–orbit shift": -0.1, "PBE0-D3(BJ) zero-point energy": 10.3, "heating to 298 K": -2.1}, "PBE0-D3(BJ)_entropy_at_298_K_J_per_mol_K": 30, "ωB97M-V_Gibbs_energy_at_1_bar_kJ_per_mol": {"298 K": 105, "500 K": 99, "700 K": 94}, "D3(BJ)_dispersion's_part_of_PBE0's_value_kJ_per_mol": 0.4}, "barrier": {"path": "One step, in the reactant's spin, in which one molecule of the co-reactant binds to the centre, and passes a hydrogen to the leaving ligand's donor atom. No other mechanism was searched, and one may be faster.", "search": "It's the lowest found in 16 tries with the learned potential OrbMol-v2, refined in PBE0-D3(BJ). It was followed downhill to both sides in PBE0-D3(BJ) too.", "check_against_measurements": "This kind of step is unchecked, as the check had no such case. A check on 9 measured activation energies (of β-hydride elimination from alkyls of B, Al and Ga, and of the decay of SiH4, Si2H6 and GeH4) missed its marks, as only 5 gave a saddle in PBE0. With ωB97M-V added for such saddles, 9 of the same cases give one, and ωB97M-V is off by a mean of 10 kJ/mol (6.3%), and most on Si2H6, whose saddle lies under its products. Its changes between like molecules are 83% off, and too few are clear for a verdict.", "from_the_separate_reactants_to_the_saddle_without_tunnelling": {"enthalpy_at_298_K_kJ_per_mol": {"ωB97M-V": 159.2, "PBE0-D3(BJ)": 150.0, "r²SCAN-D4": 152.4, "ωB97M(2)": 157.6, "CCSD(T)": 157.7}, "agreement": "The 5 values agree on its sign. They span 9 kJ/mol, or 6% of ωB97M-V's.", "its_parts_kJ_per_mol": {"ωB97M-V electronic energy": 156.6, "spin–orbit shift": 0.0, "PBE0-D3(BJ) zero-point energy": 9.7, "heating to 298 K": -7.1}, "PBE0-D3(BJ)_entropy_at_298_K_J_per_mol_K": -114, "ωB97M-V_Gibbs_energy_at_1_bar_kJ_per_mol": {"298 K": 193, "500 K": 217, "700 K": 242}, "D3(BJ)_dispersion's_part_of_PBE0's_value_kJ_per_mol": -3.7}, "saddle_in_PBE0-D3(BJ)": {"imaginary_wavenumber_cm⁻¹": 816, "breaking": [{"bond": "H–H", "length_Å": 1.07, "order": 0.38}, {"bond": "Mo–F", "length_Å": 2.133, "order": 0.32}], "forming": [{"bond": "F–H", "length_Å": 1.115, "order": 0.38}, {"bond": "Mo–H", "length_Å": 1.904, "order": 0.35}], "moving_hydrogen's_intrinsic_charge_e": 0.32, "centre's_intrinsic_charge_e": 1.81, "atoms_Å": "Mo 0.000 0.000 0.000; O 0.387 -1.452 -0.707; O -1.651 0.166 0.054; F 0.101 -0.802 1.974; F 0.611 1.307 -1.140; H 1.150 0.858 1.252; H 0.772 0.084 1.887"}}, "rates": {"method": "Transition-state theory for this one path, with no tunnelling or recrossing, for a free precursor molecule in 100 Pa of the co-reactant. It's capped where the step or its reverse would outrun the collisions of hard spheres 5 Å across. It's the forward rate alone, in the high-pressure limit, so a small molecule at a reactor's pressure can be far slower, and a surface far faster. The rates aren't checked against measurements, and an error of 10 kJ/mol changes one 8-fold at 300 °C. The methods share their entropies, whose error can be tenfold too, and isn't in the spread.", "200 °C": {"log10_of_the_rate_per_s": {"ωB97M-V": -13.6, "PBE0-D3(BJ)": -12.6, "r²SCAN-D4": -12.9, "ωB97M(2)": -13.5, "CCSD(T)": -13.5}, "spread_across_methods_in_powers_of_ten": 1.0, "in_ωB97M-V": {"set_by": "the saddle", "ΔH_kJ_per_mol": 156, "log10_of_the_prefactor_of_exp(−ΔH/RT)_per_s": 3.6}}, "300 °C": {"log10_of_the_rate_per_s": {"ωB97M-V": -10.6, "PBE0-D3(BJ)": -9.7, "r²SCAN-D4": -9.9, "ωB97M(2)": -10.4, "CCSD(T)": -10.4}, "spread_across_methods_in_powers_of_ten": 0.8, "in_ωB97M-V": {"set_by": "the saddle", "ΔH_kJ_per_mol": 155, "log10_of_the_prefactor_of_exp(−ΔH/RT)_per_s": 3.6}}, "400 °C": {"log10_of_the_rate_per_s": {"ωB97M-V": -8.4, "PBE0-D3(BJ)": -7.7, "r²SCAN-D4": -7.9, "ωB97M(2)": -8.3, "CCSD(T)": -8.3}, "spread_across_methods_in_powers_of_ten": 0.7, "in_ωB97M-V": {"set_by": "the saddle", "ΔH_kJ_per_mol": 155, "log10_of_the_prefactor_of_exp(−ΔH/RT)_per_s": 3.6}}}, "species": [{"species": "MoO2F2", "name": "difluorodioxomolybdenum", "formula": "F2MoO2", "spin": "singlet", "starts_relaxed": {"by the learned potential": 16, "by DFT, until clearly higher": 3}, "in_PBE0-D3(BJ)": {"bonds_to_the_centre": [{"ligand": "O", "count": 2, "distances_Å": {"Mo–O": 1.66}, "bond_order": 1.88, "relaxed_force_constant_N_per_m": 900, "ligand's_intrinsic_charge_e": -0.5}, {"ligand": "F", "count": 2, "distances_Å": {"Mo–F": 1.838}, "bond_order": 0.71, "relaxed_force_constant_N_per_m": 467, "ligand's_intrinsic_charge_e": -0.48}], "angles_degrees": {"F–Mo–F": [111], "F–Mo–O": [110], "O–Mo–O": [107]}, "centre's_charge_e": {"intrinsic": 1.96, "Bader": 2.8}, "dipole_moment_D": 0.89, "highest_filled_level_eV": -10.11, "orbital_gap_eV": 6.83, "zero_point_energy_kJ_per_mol": 29.4, "entropy_at_298_K_J_per_mol_K": 315, "strongest_harmonic_infrared_bands_[cm⁻¹,km/mol]": [[282, 18], [710, 108], [730, 172], [1050, 242], [1085, 90]], "atoms_Å": "Mo 0.000 0.000 0.000; O -0.230 -1.181 -1.144; O -1.489 0.676 0.289; F 0.653 -0.750 1.546; F 1.149 1.280 -0.649"}}, {"species": "H2", "name": "hydrogen", "formula": "H2", "smiles": "[H][H]", "spin": "singlet"}, {"species": "MoO2HF", "name": "fluorohydridodioxomolybdenum", "formula": "HFMoO2", "spin": "singlet", "starts_relaxed": {"by the learned potential": 16, "by DFT, until clearly higher": 3}, "in_PBE0-D3(BJ)": {"bonds_to_the_centre": [{"ligand": "O", "count": 2, "distances_Å": {"Mo–O": 1.662}, "bond_order": 1.9, "relaxed_force_constant_N_per_m": 885, "ligand's_intrinsic_charge_e": -0.49}, {"ligand": "H", "count": 1, "distances_Å": {"Mo–H": 1.709}, "bond_order": 0.77, "relaxed_force_constant_N_per_m": 222, "ligand's_intrinsic_charge_e": -0.22}, {"ligand": "F", "count": 1, "distances_Å": {"Mo–F": 1.842}, "bond_order": 0.7, "relaxed_force_constant_N_per_m": 455, "ligand's_intrinsic_charge_e": -0.49}], "angles_degrees": {"F–Mo–H": [112], "F–Mo–O": [114], "H–Mo–O": [104], "O–Mo–O": [108]}, "centre's_charge_e": {"intrinsic": 1.69, "Bader": 2.52}, "dipole_moment_D": 1.43, "highest_filled_level_eV": -9.93, "orbital_gap_eV": 6.41, "zero_point_energy_kJ_per_mol": 41.2, "entropy_at_298_K_J_per_mol_K": 302, "strongest_harmonic_infrared_bands_[cm⁻¹,km/mol]": [[230, 26], [730, 148], [1043, 232], [1082, 85], [1960, 91]], "atoms_Å": "Mo 0.000 0.000 0.000; O -0.262 -1.257 -1.056; O -1.480 0.582 0.483; H 0.613 -0.765 1.399; F 1.152 1.292 -0.632"}}, {"species": "HF", "name": "hydrogen fluoride", "formula": "HF", "smiles": "F", "spin": "singlet"}], "run_times": ["search over shapes, conformers and spins, with the learned potential OrbMol-v2, 4 runs (2 to 5 atoms): 10 to 29 s each on 4 vCPUs (AMD EPYC).", "PBE0-D3(BJ) relaxations and vibrations, in the DFT code, 4 runs (2 to 5 atoms): 3 to 129 s each on 4 vCPUs (AMD EPYC).", "single points in four functionals, with PBE0's charges and bond orders, in the DFT code, 5 runs (2 to 7 atoms): 9 to 36 s each on 4 vCPUs (AMD EPYC).", "PBE0 single points without and with spin–orbit coupling, in the DFT code, 5 runs (2 to 7 atoms): 3 to 6 s each on 4 vCPUs (AMD EPYC).", "CCSD(T) in a triple-zeta basis, and MP2 in a quadruple-zeta one, in the DFT code, 3 runs (5 to 7 atoms): 12 to 40 s each on 8 vCPUs (AMD EPYC).", "CCSD(T) in a triple-zeta basis, and MP2 in a quadruple-zeta one, in the DFT code, 2 runs (2 atoms): 3 s each on 4 vCPUs (AMD EPYC).", "search for the saddle point, with the learned potential OrbMol-v2 (7 atoms): 59 s on 4 vCPUs (AMD EPYC).", "PBE0-D3(BJ) saddle search and vibrations, in the DFT code (7 atoms): 226 s on 4 vCPUs (AMD EPYC)."]}